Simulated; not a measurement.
{"formula": "Tl3As2F9", "space_group": "P-3m1", "property": "relaxed structure and formation energy", "method": {"name": "r²SCAN", "program": "our DFT code", "known_error": "On oxides and halides in our tests, it missed measured formation enthalpies by 0.07 eV per atom and volumes by 1% on average. Its competing phases and elements may have used any of our builds. Put on one zero, their energies agreed within 0.13 meV per atom in nine of ten, but about one magnetic run in fifty ended in another state."}, "notes": ["The values with spin–orbit coupling rest on a further run, with no atom moved. All the others leave it out. In our tests on six compounds, our DFT code and VASP differed by 0.01 eV per atom on average in the coupling's effect on the formation energy.", "The hull is built from a list of measured and predicted phases of these elements, in the same method. Most of those were relaxed by a learned potential and then loosely by DFT, which in a few left the potential's cell as it was.", "Without spin–orbit coupling, which lowers free atoms of Tl, Pb, Bi and Po, the cohesive energy is too high.", "A label such as Tl1 counts that element's sites, in the structure's order.", "The formation energy is relative to hcp Tl, black As (not its usual form) and F₂ molecules.", "Our list of phases has no other structure of this formula, so none was compared.", "Without spin–orbit coupling, the gap in r²SCAN of a halide of Tl or Pb is typically about 10% too narrow.", "With spin–orbit coupling a gap in r²SCAN is usually too narrow, so it needn't be nearer the real one than the gap without."], "values": {"formation_energy_eV_per_atom": -2.052, "energy_above_hull_meV_per_atom": 78, "cohesive_energy_eV_per_atom": 3.47, "band_gap_eV": 2.8, "gap_is_direct": false, "least_direct_gap_eV": 3.54, "density_g_per_cm3": 5.82, "volume_Å3_per_atom": 19.03, "magnetic_order": "none", "formation_energy_with_spin_orbit_eV_per_atom": -2.007, "band_gap_with_spin_orbit_eV": 2.45, "least_direct_gap_with_spin_orbit_eV": 2.88, "dimensions_of_bonding": 3, "is_polar": false, "nearest_neighbours_Å": {"As–F": 1.84, "Tl–F": 2.91}, "neighbours": {"Tl1": "12 F (6 at 3.24 and 6 at 3.29 Å) [TlF₁₂ cuboctahedron]", "Tl2": "12 F (3 at 2.91, 3 at 3.09 and 6 at 3.26 Å) [distorted TlF₁₂ cuboctahedron]", "As": "6 F (3 at 1.84 and 3 at 2.31 Å) [AsF₃ trigonal pyramid]", "F1": "2 As at 2.31 Å (180° apart) and 4 Tl (2 at 2.91 and 2 at 3.24 Å)", "F2": "1 As at 1.84 Å and 4 Tl (1 at 3.09, 2 at 3.26 and 1 at 3.29 Å)"}, "shortest_distances_of_other_pairs_Å": {"Tl–As": 3.59}, "lowest_mixture_of_other_formulas": [{"formula": "TlAsF4", "space_group": "P2_1/c", "share_of_atoms": 0.857, "formation_energy_eV_per_atom": -2.171, "structure_is_by_analogy": true}, {"formula": "TlF", "space_group": "Pbcm", "share_of_atoms": 0.143, "formation_energy_eV_per_atom": -1.882, "structure_is_from": "the Materials Project"}], "energy_above_that_mixture_meV_per_atom": 78}, "structure": {"cell": {"a": 6.472, "c": 7.345}, "sites": [["Tl", "1a", 0, 0, 0], ["Tl", "2d", "1/3", "2/3", 0.3034], ["As", "2d", "1/3", "2/3", 0.8153], ["F", "3e", 0.5, 0, 0], ["F", "6i", 0.1992, 0.8008, 0.6714]], "relaxed_in": "r²SCAN", "before_relaxation": {"source": "a calculated one from the Alexandria database", "space_group": "P-3m1", "cell": {"a": 6.497, "c": 7.569}, "sites": [["Tl", "1a", 0, 0, 0], ["Tl", "2d", "1/3", "2/3", 0.3302], ["As", "2d", "1/3", "2/3", 0.8292], ["F", "3e", 0.5, 0, 0], ["F", "6i", 0.1962, 0.8038, 0.683]]}}, "notes_on_the_results": {"notes": ["DFT reaches this structure both by itself and after a learned potential has taken the relaxation's first steps. No distortion of lower symmetry was looked for, except any that an order of spins or orbitals brings, so the crystal may be unstable against one.", "Through its 12 F, Tl1 shares faces with 6 Tl and 6 As, and corners with 12 Tl. Through its 12 F, Tl2 shares faces with 6 Tl and 5 As, and corners with 12 Tl. Through its 6 F, As shares faces with 8 Tl, and corners with 3 As (As–F–As 180°).", "No moments survive from a start with parallel spins.", "The band gap is indirect, from Γ to L. The least direct gap lies at a point near k = (0.26, 0, 0.26). Here k is in the reciprocal axes of the conventional cell."]}, "run_times": {"relaxation_and_ground_state": ["The learned potential PET-MAD, first guess at the structure, which DFT may not use (14 atoms): 9 s on 4 vCPUs (AMD EPYC).", "Our DFT code, r²SCAN single point, 3 runs (14 atoms): from 8 s (3×3×3 k-mesh) to 13 s (36 k-points, spin-polarised) on 4 vCPUs (Intel Xeon), summing to 33 s.", "Our DFT code, r²SCAN relaxation, 3 runs (14 atoms): from 15 s (3×3×3 k-mesh, 5 steps) to 23 s (36 k-points, 9 steps) on 4 vCPUs (Intel Xeon), summing to 53 s.", "Our DFT code, r²SCAN relaxation (14 atoms, 144 k-points, 2 steps): 6 s on 16 vCPUs (Intel Xeon).", "Our DFT code, r²SCAN single point with band energies, 3 runs (14 atoms, 36 k-points): from 8 s (bands at 19 k-points) to 25 s (bands at 54 k-points) on 4 vCPUs (Intel Xeon), summing to 56 s.", "Our DFT code, r²SCAN+SOC single point with band energies, 2 runs (14 atoms, 3×3×3 k-mesh): 5 s (with a search for the band edges over many further k-points) and 8 s (bands at 11 k-points) on 16 vCPUs (Intel Xeon).", "Together these used 15 vCPU-minutes."]}}